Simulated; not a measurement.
{"formula": "Ce3Tl", "space_group": "Pm-3m", "property": "Bader charges", "method": {"name": "r²SCAN, with Bader's analysis of the density", "program": "our DFT code", "known_error": "In our tests on over 100 crystals, our DFT code's and VASP's mean charges of an element differed by 0.01 e in the median, and by about 0.3 e at most, in perchlorates, where our DFT code's match a calculation with all the electrons."}, "notes": ["A Bader charge is not an oxidation state: in a salt it's usually smaller, and in an alloy it also counts how the atoms share the space.", "Our own script averages the atoms' charges, and gives any maximum of the density on a bond between two like atoms of a non-metal or metalloid to those atoms.", "Electrons between the atoms, as in an electride, count as an atom's unless the density has a maximum there.", "The values leave out spin–orbit coupling.", "The remaining notes are on the crystal's structure and ground state.", "r²SCAN leaves the 4f electron of trivalent Ce at the Fermi level, which can make an insulator a metal. A partly filled 4f shell has several states in r²SCAN, and a calculation can end in one that is up to 0.1 eV per atom above the lowest.", "r²SCAN can give a metal moments that are too large, or that the real one lacks, and can choose the wrong order."], "caution": "The crystal's structure or ground state is in some doubt; see the notes after the results.", "values": {"mean_charges_e": {"Ce": 0.59, "Tl": -1.76}, "mean_basin_volumes_Å3": {"Ce": 27.0, "Tl": 37.1}}, "structure": {"cell": {"a": 4.906}, "sites": [["Ce", "3c", 0, 0.5, 0.5], ["Tl", "1a", 0, 0, 0]], "relaxed_in": "r²SCAN", "starting_structure": "a measured one from the Crystallography Open Database"}, "ground_state": {"method": "r²SCAN", "program": "our DFT code", "energy_above_hull_meV_per_atom": 0, "magnetic_order": "ferromagnetic", "kind_of_order_is_decided_in_this_method": false}, "notes_on_the_results": {"notes": ["The remaining notes are on the crystal's structure and ground state.", "Its volume ends 6% smaller than in the measured structure from which it began, which is beyond the usual error.", "The magnetic order is undecided, since the states that were compared may fill their orbitals differently."]}, "run_times": {"this_property": ["Our DFT code, r²SCAN single point with Bader charges (4 atoms, 2,048 k-points, spin-polarised): 57 s on 4 vCPUs (AMD EPYC)."]}}